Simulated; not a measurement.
{"formula": "Mg3Nb2O8", "space_group": "C2/m", "property": "band gap's change with temperature", "method": {"name": "the non-adiabatic theory of Allen, Heine and Cardona, with r²SCAN's electrons and harmonic phonons from displaced atoms in a supercell", "program": "VASP 6.6.1, with our DFT code for the Born charges, the electronic permittivity and the expansion's effect on the gap; UPET 0.3.1 for the learned potentials; phonopy 4.13.0 to test the phonons; and our own scripts for the force constants, the longest polar waves, Fröhlich's estimate and the expansion", "known_error": "In our tests on tetrahedral group IV, III–V and II–VI semiconductors, 12 slopes near 300 K were typically 12% off measurement, mostly too gentle, and 15 zero-point shifts 40% off (most against the values in Miglio et al., arXiv:2011.12765), mostly too large in size, but other crystals may err far more: in LiH the method missed nearly all of the gap's measured fall from 0 to 300 K."}, "notes": ["Each shift, and each change of the cell, is from the static crystal, whose atoms are at rest. A band edge's shift is positive upward in energy. The edges' wave vectors are the ground state's, and a real or warm crystal may order its valleys otherwise. Excitons, spin–orbit coupling and the phonons' anharmonicity are left out.", "The thermal expansion is by the quasi-harmonic approximation to first order, in the learned potential PET-OMAD, on a structure that the potential relaxed and DFT didn't. Its strains are put on the cell that is given, and DFT gives their effect on the gap.", "The phonons were calculated in one supercell, of 104 atoms and with one wave vector for its electrons, and interpolated to a mesh of 14×14×16, with a correction for longer polar waves.", "A broadening of the levels by 20 meV leaves the polar phonons' part of the slope unsure by about 20%, and usually too steep.", "Fröhlich's binding, αħω, is what the field of the polar phonons alone would give a carrier at its band edge, and is only for comparison. Its mass is the square of the mean of √m over directions and over the edge's bands, a polar phonon's energy from the edge.", "A band edge's k is in the reciprocal vectors of the cell that is given.", "The remaining notes are on the crystal's structure and ground state.", "In a wide-gap oxide of Ti, V, Nb, Ta, Mo or W, the gap in r²SCAN is typically 0 to 15% below the measured edge of absorption, by our tests."], "caution": "Some of these results are doubtful; see the notes after them.", "structure": {"cell": {"a": 10.475, "b": 6.077, "c": 5.173, "beta": 111.57}, "sites": [["Mg", "2a", 0, 0, 0], ["Mg", "4h", 0, 0.2569, 0.5], ["Nb", "4i", 0.3113, 0, 0.8488], ["O", "4i", 0.1157, 0, 0.7447], ["O", "4i", 0.3834, 0, 0.2315], ["O", "8j", 0.1182, 0.2521, 0.2545]], "relaxed_in": "r²SCAN", "starting_structure": "a calculated one from the Alexandria database"}, "values": {"slope_at_300_K_meV_per_K": null, "zero_point_shift_meV": null, "shift_at_300_K_meV": null, "change_from_0_to_300_K_meV": null, "band_gap_at_300_K_in_r²SCAN_eV": null, "by_vibrations_at_a_fixed_lattice": {"slope_at_300_K_meV_per_K": -0.82, "zero_point_shift_meV": -786, "shift_at_300_K_meV": -907}, "valence_edge_at_a_fixed_lattice": {"at": "a point near k = (0, 0.24, 0)", "slope_at_300_K_meV_per_K": 0.28, "zero_point_shift_meV": 331, "shift_at_300_K_meV": 372}, "conduction_edge_at_a_fixed_lattice": {"at": "the zone-boundary point k = (0, 0, 0.5)", "slope_at_300_K_meV_per_K": -0.53, "zero_point_shift_meV": -456, "shift_at_300_K_meV": -535}, "frohlich_coupling": {"hole": 4.4, "electron": 4.1}, "frohlich_binding_meV": {"hole": 361, "electron": 337}, "frohlich_mass_m_e": {"hole": 3.9, "electron": 3.4}, "mean_electronic_permittivity": 3.5, "mean_static_permittivity": 8.4, "mean_polar_phonon_meV": 82, "mean_phonon_meV": 49, "rms_displacement_along_one_axis_pm": {"O": {"0 K": 5.5, "300 K": 8.0}, "Mg": {"0 K": 5.0, "300 K": 7.4}, "Nb": {"0 K": 3.3, "300 K": 6.4}}}, "ground_state": {"method": "r²SCAN", "program": "our DFT code", "energy_above_hull_meV_per_atom": 47, "band_gap_eV": 4.82, "magnetic_order": "none"}, "notes_on_the_results": {"notes": ["The expansion changes the volume by +0.67% at 0 K and +0.78% at 300 K, by which temperature it has changed a by +0.74%, b by +0.48% and c by +0.35%.", "That would move the gap by −27 meV at 0 K and −76 meV at 300 K, with a slope of −0.252 meV/K.", "A second learned potential, PET-MAD, gives its own expansion, likewise of a structure that it relaxed, which moves the gap by +5 meV at 0 K and +6 meV at 300 K, with a slope of +0.010 meV/K.", "The two potentials differ too much for either to be trusted.", "With that expansion the gap's shifts at 0 and 300 K would be −814 and −982 meV, with a slope of −1.069 meV/K. Those totals are too unsure to be among the values, and the shifts at a fixed lattice aren't those of a real crystal.", "Halving that mesh moves the shifts at 0 and 300 K by 4 and 2 meV, and the slope by 0.02 meV/K.", "In VASP's runs for the vibrations, the gap between the wave vectors of the ground state's edges is 4.79 eV before any shift."]}, "run_times": {"this_property": ["Our DFT code, r²SCAN single point, 8 runs (13 atoms): from 4 s (64 k-points) to 17 s (252 k-points) on 4 vCPUs (AMD EPYC), summing to 1.7 min.", "Our DFT code, r²SCAN DFPT permittivity and Born charges with their ground state (13 atoms, 64 k-points, further k-points of its own for the field's response): 7 s on 16 vCPUs (Intel Xeon).", "The learned potential PET-OMAD, relaxation, and quasi-harmonic phonons in supercells (13-atom unit cell): 4.4 min on 4 vCPUs (AMD EPYC).", "Our DFT code, r²SCAN single point with band energies, 11 runs (13 atoms): from 6 s (64 k-points, bands at 80 k-points) to 17 s (60 k-points, bands at 80 k-points) on 4 vCPUs (AMD EPYC), summing to 2.2 min.", "The learned potential PET-MAD, relaxation, and quasi-harmonic phonons in supercells (13-atom unit cell): 4.6 min on 4 vCPUs (AMD EPYC)."]}}